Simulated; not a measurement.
{"formula": "Y2ScN3", "space_group": "P-3m1", "property": "point defect", "of": {"defect": "Y vacancy"}, "method": {"name": "r²SCAN supercell at one k-point, searched from several starting structures in PBEsol, corrected for its size, and set against HSE06's band edges", "program": "VASP 6.6.1, with our DFT code for the band edges and the permittivity, our DFT code for the search for higher spins, and pydefect 0.10.1 for the correction", "known_error": "This sort of defect wasn't checked systematically, but donors' levels deeper than 0.1 eV were 0.4 eV from measured ones on average, and anion vacancies' 0.6 eV; formation energies were 0.5 eV off for Schottky and Frenkel pairs, nearly all in halides, and a like calculation of neutral oxygen vacancies was 0.8 eV off."}, "notes": ["Charges from +3 to −3 were calculated, in a supercell of 54 atoms whose images lie 10.1 Å apart. There, at one mean-value k-point, away from Γ, VASP relaxed 32 defect structures with PBEsol, and then, with r²SCAN, the best at each charge that the defect held. A relaxation stops, often at its first step in the second functional, once it is predicted to gain under 4 meV more in the first or 8 meV in the second, and that gain is counted. One that runs out of steps may have up to 50 meV left. The size correction (after Kumagai and Oba) uses a static permittivity of 67 to 70 by axis."], "caution": "Some of these results are doubtful; see the notes after them.", "values": {"host_band_gap_eV": 0.99, "stable_charges": null, "transition_levels": [{"charges": "+3/+2", "above_valence_band_eV": 0.3, "below_conduction_band_eV": 0.69}, {"charges": "+2/+1", "above_valence_band_eV": null, "below_conduction_band_eV": null}, {"charges": "+1/-3", "above_valence_band_eV": null, "below_conduction_band_eV": null}], "formation_energy_with_fermi_level_at_valence_band_top_eV": {"+3": 5.45, "+2": 5.74, "+1": null, "-3": 7.32}, "formation_energy_with_fermi_level_in_mid_gap_eV": 5.83, "growth_for_these_energies": {"favours_the_defect": "most", "chemical_potentials_from_elements_at_0_K_eV": {"Y": -2.89}, "in_equilibrium_with": ["the phases into which the crystal would decompose, in its place", "N₂ gas at 1000 K and 1 bar", "solid YN from the Materials Project"]}, "opposite_growth": {"chemical_potentials_from_elements_at_0_K_eV": {"Y": 0.0}, "in_equilibrium_with": ["the phases into which the crystal would decompose, in its place", "elemental Y"], "adds_to_formation_energy_eV": 2.89}, "unpaired_electrons": {"+3": 0, "+2": 1, "+1": null, "-3": 0}}, "structure": {"cell": {"a": 3.373, "c": 8.256}, "sites": [["Y", "2d", "1/3", "2/3", 0.3266], ["Sc", "1a", 0, 0, 0], ["N", "1b", 0, 0, 0.5], ["N", "2d", "1/3", "2/3", 0.8458]], "relaxed_in": "r²SCAN", "starting_structure": "a calculated one from the Open Quantum Materials Database"}, "ground_state": {"method": "r²SCAN", "program": "our DFT code", "energy_above_hull_meV_per_atom": 51, "magnetic_order": "none"}, "notes_on_the_results": {"notes": ["Aligned by the mean electrostatic potential, HSE06's valence-band top lies 0.45 eV below r²SCAN's, and its conduction-band bottom 0.07 eV above r²SCAN's, whose gap is 0.46 eV with the supercell's settings. Unless it is said below, a deep level stays put while those edges move, so its depth changes by that edge's shift.", "At a charge of −3, its 6 nearest N (at first 2.41 Å away) move about 0.15 Å outwards. At a charge of +2, with one unpaired electron and 65% of the atoms' spin on two N, one N atom nearby moves 2.5 Å, into the empty site, and then has 1 N at 1.22 Å. At a charge of +3, one N atom nearby moves 2.2 Å, into the empty site, and then has 2 N at 1.34 Å.", "These energies put the crystal 51 meV per atom above its competing phases of other formulas, so it is taken as level with them, which narrows the chemical potentials' range or fixes them.", "Where a closed shell's last filled and first empty orbitals lay close in energy and were at least partly localised, our DFT code relaxed it in r²SCAN both without spin and as a triplet. For the charge of +1, where they lay 0.69 eV apart, the triplet was then relaxed in VASP too, and there it lies 0.07 eV lower than the closed shell, and so takes its place. So the spin at +1 is unsure in r²SCAN. No state with opposed spins and no net moment was sought.", "The following capture's numbers are only for information, and aren't settled, since the energy of one of its two charges isn't. At a charge of +1 the defect can capture a hole from the valence-band top, which frees 0.64 eV. Its luminescence isn't settled, since the defect has no clear centre, which the size correction needs for a change of charge with the atoms held, so these numbers are only for information. The atoms then move, and give 0.46 eV to phonons, so the emission peaks at 0.18 eV. Of that relaxation, 0.08 eV is the correction for the cell's size, mostly for the ions' polarisation beyond it. The motion and its forces are only those within the cell. By the forces that set off that motion, the phonons' mean energy is 89 meV, and so the Huang–Rhys factor is 5.2. That makes the band 0.47 eV wide at half its height in the cold, and 0.49 eV at 300 K. The two states' parabolas cross 0.02 eV up, which is the classical barrier to capture without light. Any error in HSE06's gap passes into these energies. This capture is at the level (+2/+1), 0.64 eV above the valence-band top and 0.35 eV below the conduction-band bottom. That isn't among the levels above, since the state at a charge of +1 misses being stable by 0.32 eV where it comes nearest. In that state, with two unpaired electrons and 69% of the atoms' spin on two N, one N atom nearby moves 2.2 Å, and then has 1 N at 1.30 Å. Stiff modes rule the phonons' mean energy, so the Huang–Rhys factor is a lower bound. By these energies so much of what the capture frees goes to phonons that it would hardly give light, so its peak and width are only for information. In our tests in GaN, this method's emission peaks were 0.15 to 0.9 eV too low.", "At a charge of −1 or above, the vacancy's holes can bond the anions around it in many ways. So further starting structures brought those anions together, or moved one towards the empty site. The most promising new structures, if any, were also relaxed in r²SCAN, and count where it finds them clearly lower. A still lower one isn't ruled out. That near the valence-band top, and at so high a charge, (+3/+2) may not lie in the gap at all, given the error of the correction for the cell's size.", "Where this defect's charge is +3, +2 or +1, an atom has left its site, or a carrier lies some way off, so the defect has no clear centre. The size correction's point charge is then put at whichever of several places, among the defect's parts, makes the correction largest. One point charge describes so extended a defect only roughly, so those energies and their levels are less sure.", "The state at a charge of +1 came out unstable beside a stable one with an odd electron, from whose structure it wasn't started. So a lower form or spin of it may have been missed, and its energy and levels aren't settled.", "These numbers aren't settled, and are only for information. The charges that came out stable are +3, +2 and −3. With the Fermi level at the valence-band top, the formation energy came out at 6.38 eV at a charge of +1. Counted from the valence-band top, the runs put the level (+2/−3) at 0.32 eV.", "N₂ is taken as no richer than at 1000 K and 1 bar, and all else is at 0 K. No growth is in equilibrium with so unstable a crystal. Its own atoms' chemical potentials are on average 0.05 eV higher than those that are used, and one element's may be many times that, which would shift the formation energies, but not the levels.", "The level (+3/+2) lies inside r²SCAN's own valence band, and would leave the gap if it moved with that edge to HSE06's. Each charge's spin was chosen at a k-point that splits degenerate levels, and in PBEsol unless another came close there or a triplet was run as above, so a higher one may be the true one. Only the nearest neighbours are listed, so longer bonds may be left out.", "The remaining notes are on the crystal's structure and ground state.", "In r²SCAN, a gap as narrow as this crystal's is often half the real one, or less."]}, "run_times": {"this_property": ["Our DFT code, r²SCAN single point (6 atoms, 144 k-points): 4 s on 4 vCPUs (Intel Xeon 6975P-C).", "Our DFT code, HSE06 single point with band energies (6 atoms, 243 k-points, bands at 1 k-point): 21 s on 16 vCPUs (AMD EPYC).", "Our DFT code, r²SCAN single point with band energies (6 atoms, 243 k-points, bands at 4 k-points): 7 s on 4 vCPUs (Intel Xeon Platinum 8488C).", "Our DFT code, r²SCAN DFPT Γ-point phonons, permittivity and Born charges with their ground state (6 atoms, 243 k-points, 1,125-point k-mesh for the density and further k-points of its own for the field's response): 87 s on 4 vCPUs (AMD EPYC 9R45).", "pydefect, finite-size charge corrections, 42 runs: 1 to 4 s each on 4 vCPUs, summing to 91 s.", "Our DFT code, r²SCAN relaxation of a supercell's atoms, to compare its spins, 2 runs (53 atoms, 1 k-point): 64 s (3 steps) and 3.5 min (spin-polarised, 9 steps) on 4 vCPUs (Intel Xeon).", "Its runs, timed or not, include those on the perfect crystal, and any on an element, but not those behind its hull of competing phases."]}}